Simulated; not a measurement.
{"formula": "ScTi2Cu4", "space_group": "I4/mmm", "property": "plasma frequency and Fermi velocity", "method": {"name": "r²SCAN", "program": "The DFT code and BoltzTraP2 26.3.1", "known_error": "In our tests on 28 metals, its plasma frequencies missed the measured ones by 13% in the median and were mostly too high, most of all in the magnets Fe and FeSn, at 1.7 and 2.6 times the measured."}, "notes": ["BoltzTraP2 interpolated the bands from 198 irreducible k-points. The sums over the Fermi surface are at 300 K, without spin–orbit coupling. The plasma frequency is Drude's, unscreened. All electrons are taken to have one mean free path λ, which isn't calculated. Correlations that make electrons heavier are left out."], "values": {"plasma_frequency_eV": 3.81, "rms_fermi_velocity_1e5_m_per_s": 3.83, "resistivity_times_mean_free_path_1e-16_ohm_m2": 13.9, "lowest_plasma_frequency_eV": 2.7, "highest_plasma_frequency_eV": 4.25, "resistivity_times_mean_free_path_along_best_axis_1e-16_ohm_m2": 11.5, "resistivity_times_mean_free_path_along_worst_axis_1e-16_ohm_m2": 24.0}, "structure": {"cell": {"a": 3.162, "c": 20.154}, "sites": [["Sc", "2a", 0, 0, 0], ["Ti", "4e", 0, 0, 0.2917], ["Cu", "4e", 0, 0, 0.1384], ["Cu", "4e", 0, 0, 0.4237]], "relaxed_in": "r²SCAN", "starting_structure": "a calculated one, made by putting other elements into a structure from the Materials Project or the Crystallography Open Database and relaxing it with the learned potential PET-OMat"}, "ground_state": {"method": "r²SCAN", "program": "dft", "energy_above_hull_meV_per_atom": 13, "magnetic_order": "none"}, "notes_on_the_results": {"notes": ["The plasma frequency is 4.25 eV in the ab plane and 2.70 along c, with a root mean square of 3.81. On their own k-mesh, these sums have 0.54 states per eV and atom at the Fermi level.", "The resistivity times λ is 11.5 × 10⁻¹⁶ Ω m² in the ab plane and 24.0 along c, with a harmonic mean of 13.9."]}, "run_times": {"this_property": ["r²SCAN single point with band energies, 2 runs (7 atoms, 484 k-points): 13 s (bands at 72 k-points) and 19 s (bands at 198 k-points) on 4 vCPUs (AMD EPYC).", "r²SCAN single point with band energies (7 atoms, 484 k-points, bands at 320 k-points): 9 s on 16 vCPUs (AMD EPYC).", "BoltzTraP2, band interpolation and Boltzmann transport, 2 runs (7 atoms, 3 bands): 3 s (72 irreducible k-points) and 3 s (198 irreducible k-points) on 4 vCPUs (AMD EPYC).", "Together these used 4.9 vCPU-minutes."]}}